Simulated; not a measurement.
{"formula": "C16H16O5", "space_group": "C2", "property": "Bader charges", "method": {"name": "r²SCAN+rVV10, with Bader's analysis of the density", "program": "our DFT code", "known_error": "In our tests on over 100 crystals, our DFT code's and VASP's mean charges of an element differed by 0.01 e in the median, and by about 0.3 e at most, in perchlorates, where our DFT code's match a calculation with all the electrons."}, "notes": ["Sites are numbered by element in the order of the structure's list, and are given only where an element's atoms differ by 0.05 e or more.", "A Bader charge is not an oxidation state: in a salt it's usually smaller, and in an alloy it also counts how the atoms share the space.", "Our own script averages the atoms' charges, and gives any maximum of the density on a bond between two like atoms of a non-metal or metalloid to those atoms.", "The remaining notes are on the crystal's structure and ground state.", "In a crystal of molecules, the gap in r²SCAN+rVV10 was typically 35 to 45% narrower than by G₀W₀ in our tests."], "structure": {"cell": {"a": 16.875, "b": 7.827, "c": 12.545, "beta": 131.51}, "sites": [["C", "4c", 0.004, 0, 0.3099], ["C", "4c", 0.0219, 0.5814, 0.8734], ["C", "4c", 0.0296, 0.7339, 0.2275], ["C", "4c", 0.0337, 0.4891, 0.3416], ["C", "4c", 0.0543, 0.8597, 0.8036], ["C", "4c", 0.0758, 0.921, 0.4562], ["C", "4c", 0.0963, 0.6504, 0.3737], ["C", "4c", 0.1099, 0.9192, 0.9523], ["C", "4c", 0.1137, 0.7629, 0.4842], ["C", "4c", 0.117, 0.081, 0.9947], ["C", "4c", 0.1218, 0.6208, 0.0208], ["C", "4c", 0.1357, 0.7761, 0.8008], ["C", "4c", 0.1564, 0.7827, 0.0582], ["C", "4c", 0.1562, 0.1159, 0.1372], ["C", "4c", 0.2042, 0.5895, 0.4269], ["C", "4c", 0.2451, 0.8435, 0.2054], ["H", "4c", 0.0328, 0.5194, 0.12], ["H", "4c", 0.0351, 0.2121, 0.6554], ["H", "4c", 0.0517, 0.0755, 0.2955], ["H", "4c", 0.0797, 0.8038, 0.216], ["H", "4c", 0.0936, 1.0003, 0.541], ["H", "4c", 0.086, 0.1893, 0.9235], ["H", "4c", 0.0967, 0.7243, 0.6955], ["H", "4c", 0.1647, 0.7117, 0.5912], ["H", "4c", 0.1586, 0.5184, 0.0987], ["H", "4c", 0.1799, 0.6749, 0.8795], ["H", "4c", 0.1912, 0.8736, 0.8235], ["H", "4c", 0.1957, 0.5053, 0.3504], ["H", "4c", 0.1876, 0.383, 0.7838], ["H", "4c", 0.2461, 0.5202, 0.5267], ["H", "4c", 0.2279, 0.2496, 0.7127], ["H", "4c", 0.2519, 0.7005, 0.4474], ["O", "4c", 0.0435, 0.3949, 0.4263], ["O", "4c", 0.0357, 0.4552, 0.7991], ["O", "4c", 0.0723, 0.1074, 0.7089], ["O", "4c", 0.1391, 0.2481, 0.1701], ["O", "4c", 0.2111, 0.9913, 0.2369]], "relaxed_in": "r²SCAN+rVV10", "starting_structure": "a measured one from the Crystallography Open Database"}, "values": {"mean_charges_e": {"C": 0.27, "H": 0.09, "O": -1.17}, "charges_of_unlike_sites_e": {"C1": 0.54, "C2": 0.39, "C3": 0.01, "C4": 1.61, "C5": 0.07, "C6": -0.07, "C7": 0.05, "C8": -0.05, "C9": -0.07, "C10": -0.03, "C11": -0.04, "C12": -0.05, "C13": -0.03, "C14": 1.58, "C15": -0.04, "C16": 0.44, "H1": 0.08, "H2": 0.62, "H3": 0.03, "H4": 0.04, "H5": 0.08, "H6": 0.13, "H7": 0.03, "H8": 0.08, "H9": 0.1, "H10": 0.02, "H11": 0.04, "H12": 0.04, "H13": 0.08, "H14": 0.05, "H15": 0.08, "H16": 0.03, "O1": -1.23, "O2": -1.1, "O3": -1.18, "O4": -1.22, "O5": -1.13}, "mean_basin_volumes_Å3": {"C": 8.2, "H": 5.9, "O": 16.4}}, "ground_state": {"method": "r²SCAN+rVV10", "program": "our DFT code", "energy_above_hull_meV_per_atom": 221, "magnetic_order": "none"}, "notes_on_the_results": {"notes": ["The remaining notes are on the crystal's structure and ground state.", "Its volume ends 7% smaller than in the measured structure from which it began. The calculation leaves out thermal and zero-point expansion."]}, "run_times": {"this_property": ["Our DFT code, r²SCAN+rVV10 single point with Bader charges (74 atoms, 60 k-points): 66 s on 16 vCPUs (Intel Xeon)."]}}